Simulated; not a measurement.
{"formula": "YbIn", "space_group": "Pm-3m", "property": "Raman spectrum", "method": {"name": "harmonic modes at Γ, from force constants by perturbation theory in r²SCAN", "program": "The DFT code, with our own scripts for the modes and their symmetries", "known_error": "In our tests on 8 metals, half of 23 measured Raman lines were met within 2.1%, but three were 13 to 15% off."}, "notes": ["The k-points can move a metal's low modes far: in our tests a denser mesh raised one by half in one metal, and made a large imaginary one real in another.", "The values leave out spin–orbit coupling.", "The remaining notes are on the crystal's structure and ground state.", "r²SCAN binds trivalent Yb too weakly, by about 0.6 eV for each Yb atom beyond its usual error, and divalent YbCl₂ by 0.4, in our tests against measurement. It also puts Yb's filled 4f levels too high, which narrows the gap of a compound of divalent Yb or closes it."], "caution": "The crystal's structure or ground state is in some doubt; see the notes after the results.", "structure": {"cell": {"a": 3.772}, "sites": [["Yb", "1a", 0, 0, 0], ["In", "1b", 0.5, 0.5, 0.5]], "relaxed_in": "r²SCAN", "starting_structure": "a measured one from the Crystallography Open Database"}, "values": {"lines_allowed_by_symmetry": 0, "strongest_line_cm-1": null, "strongest_line_percent_of_area": null, "strongest_line_efficiency_1e-9_per_cm_per_sr": 0, "total_efficiency_1e-9_per_cm_per_sr": 0, "lines": [], "optical_modes_by_where_symmetry_allows_them": {"infrared": "T1u"}}, "ground_state": {"method": "r²SCAN", "program": "dft", "energy_above_hull_meV_per_atom": 0, "magnetic_order": "none"}, "notes_on_the_results": {"notes": ["There is no first-order Raman line. Weaker scattering by pairs of phonons isn't calculated.", "A separate calculation of its harmonic spectrum, by frozen waves, found no imaginary mode at its own wavevectors.", "The remaining notes are on the crystal's structure and ground state.", "One compound that might be among its lowest competing phases, Yb₂₈In₁₁ (structure by analogy, space group Imm2, with 39 atoms in its primitive cell), went uncalculated, so the energy above the hull may be too low.", "Spin–orbit coupling takes the ground state's density of states at the Fermi level from 0.77 to 1.99 per eV per atom. So large a change may come from a sharp peak, and is then unreliable."]}, "run_times": {"this_property": ["r²SCAN DFPT Γ-point phonons with their ground state (2 atoms, 3,456 k-points): 55 s on 16 vCPUs (Intel Xeon)."]}}